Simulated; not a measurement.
{"fragment": "Pt(CH2)(CH3)(cod)", "formula": "PtC10H17", "abbreviations": {"cod": "1,5-cyclooctadiene, C8H12"}, "face": "Pt(111)", "about": "Part of a network of reactions for the thermal atomic layer deposition of Pt on itself. The slab was cut from the crystal at rev-vdW-DF2's lattice (a = 3.954 Å), and is 6.8 Å thick, with its lowest 50% of atoms held. In rev-vdW-DF2's tests of this slab with Cl, CO and an adatom, a finer k-mesh than the energies' moved an energy of adsorption by up to 0.02 eV (1.5%), a wider cell (where the site was the same) by 0.03 eV (1.7%), and more held layers by 0.04 eV (2.7%), where the percentages are of those energies' mean size.", "method": "Plane-wave PAW DFT. rev-vdW-DF2 made the structures and vibrations, from starts that learned potentials proposed, and r²SCAN+rVV10, optB88-vdW and RPBE are single points on those structures. optB88-vdW is close kin to rev-vdW-DF2, so their agreement shows little, and RPBE has no dispersion, so it binds large fragments too weakly. A star marks what is adsorbed. Each fragment is alone in its cell on a clean face, where a film that grows is crowded and rough. Energies are electronic, with no zero-point energy unless they say so. The slab is Pt100, with its lowest 50 atoms held, in a cell of 1.69 nm² by 27.5 Å, with a dipole correction. Its k-mesh is 2×2 shifted for structures and 2×2 shifted for energies, which are extrapolated from a Gaussian smearing of 0.2 eV. Each energy had a search for lower electronic states. rev-vdW-DF2's also tested for a magnet, and the other methods have spin only where it found one. Free molecules and solids were relaxed in rev-vdW-DF2 too, in cells and meshes of their own, and each method has one cutoff for them and the slab. Atoms count as bonded within 1.22 times the sum of their covalent radii plus 0.1 Å, and hollows of different stacking aren't told apart. Wavenumbers are with the slab held still, so by the reduced mass the stretch of a bond to one of its atoms is too low, by up to about half where that atom is much the lighter.", "search": "The learned potential PET-MAD relaxed 112 starts, which were made by docking it at random sites. It then tried 96 changes to the lowest. Another learned potential relaxed 144 more starts. DFT relaxed 5 of the proposed structures. Its state came from none of those searches' starts, but from a second search or a saddle's descent.", "known_errors": ["Against 9 binding energies of H, O and small molecules on Ru, Rh and Ir, derived from measurements, the mean absolute error was 0.33 eV (29% of the mean size) in rev-vdW-DF2, 0.49 (43%) in r²SCAN+rVV10, 0.33 (29%) in optB88-vdW and 0.29 (25%) in RPBE. In rev-vdW-DF2, all of them were too strong. RPBE's error is mostly that of NH₃ and two alkanes, which it binds too weakly or not at all. In rev-vdW-DF2, 7 differences between them of over 0.2 eV (0.61 on average) were 25% off, and 100% had the right sign. So rev-vdW-DF2 missed our pass mark (0.2 eV and 25%, with differences under 50% off and 85% right in sign). Trends between faces are barely tested. No measured case had a halogen, a precursor or a large ligand, or was on Mo or a compound.", "In all 26 whole reactions that were checked against tabulated enthalpies (of metal halides, carbonyls and RuO₄), all four methods put the way from the gaseous precursor to the film too far uphill, by a mean 1.6 to 1.9 eV a molecule (47% to 57% of the mean size). Their spread doesn't show this error, and how it's shared among the steps is unknown.", "A random 75 early fragments were searched again, about three times as hard and from another seed. In rev-vdW-DF2 that found a state over 0.1 eV lower (3% of a mean formation energy) in 6 of them, by at most 0.8 eV. The larger ones among them had had about 50 to 65 starts on PET-MAD, where later ones have 112."], "first_starts_that_became_something_else_on_PET-MAD": {"Pt(CH2)(cod)* + CH3*": 13, "Pt(CH3)(cod)* + CH2*": 7, "Pt(cyclo[CCH2CH2CHCHCH2CH2CH])(CH2)(CH3)* + H*": 4, "Pt(cyclo[CH2CH2CHCHCH2CHCHCH])* + CH4* + CH2*": 1, "others": 5}, "formation_energy_eV": {"reaction": "Pt(solid) + 10 CH4(g) → Pt(CH2)(CH3)(cod)* + 11.5 H2(g)", "rev-vdW-DF2": 8.12, "r²SCAN+rVV10": 8.6, "optB88-vdW": 8.04, "RPBE": 12.04, "range": "4.00 eV, 43% of their mean size (0.56 eV without RPBE)", "signs": "agree"}, "in_rev-vdW-DF2": {"bonded": "Pt to 3 Pt; C to 1 Pt (×4)", "bonds_to_the_slab_Å": {"Pt1–Pt(s)": [2.54, 2.75, 2.78], "C2–Pt(s)": [2.01], "C11–Pt(s)": [2.13], "C19–Pt(s)": [2.12], "C21–Pt(s)": [2.14]}, "own_bonds_Å": {"Pt1–C2": 2.05, "Pt1–C5": 2.09, "Pt1–C9": 2.12, "C9–C11": 1.52, "C11–C13": 1.53, "C13–C16": 1.54, "C16–C19": 1.52, "C19–C21": 1.5, "C21–C23": 1.53, "C9–C26": 1.52, "C23–C26": 1.53}, "bader_charge_e": 0.29, "bader_charges_e": {"Pt1": 0.3, "C2": -0.15, "C5": -0.1, "C9": -0.08, "C11": -0.04, "C13": 0.03, "C16": 0.05, "C19": -0.04, "C21": -0.05, "C23": 0.04, "C26": 0.05}, "work_function_eV": {"clean": 5.94, "with_it": 4.75}, "d_band_centre_of_the_bonded_atoms_when_clean_eV": -2.17, "largest_move_of_a_slab_atom_Å": 0.3, "wavenumbers_cm-1": "59 76 90 104 134 149 151 169 189 202 240 260 286 305 320 372 379 406 429 477 504 541 574 607 624 656 726 746 750 756 764 787 813 821 835 896 925 937 949 961 983 1022 1029 1077 1100 1132 1147 1170 1177 1193 1212 1228 1259 1268 1284 1300 1329 1334 1335 1344 1352 1378 1391 1399 1412 1419 1449 2771 2847 2868 2869 2885 2893 2896 2917 2929 2934 2935 2947 2950 2984 3025 3039 3058", "poses_and_their_eV_above_it_on_the_structures_mesh": [["Pt to 3 Pt; C to 1 Pt (×4)", 0.0], ["Pt to 2 Pt; C to 1 Pt", 0.15], ["Pt to 3 Pt; C to 1 Pt (×2)", 0.18], ["Pt to 3 Pt; C to 1 Pt (×3)", 0.45], ["Pt to 3 Pt; C to 1 Pt (×2)", 0.5]], "structure_Å": "Pt1 0.00 0.00 2.11; C2 -2.03 0.25 2.17; H3 -2.49 -0.72 2.41; H4 -2.38 1.08 2.79; C5 0.05 1.59 3.46; H6 1.05 2.03 3.46; H7 -0.22 1.23 4.47; H8 -0.68 2.33 3.12; C9 1.48 -1.03 3.22; H10 0.78 -1.49 3.95; C11 2.03 -2.15 2.37; H12 1.23 -2.91 2.27; C13 3.24 -2.90 2.95; H14 3.38 -3.79 2.31; H15 2.92 -3.30 3.93; C16 4.61 -2.24 3.14; H17 4.69 -1.83 4.17; H18 5.36 -3.04 3.10; C19 5.09 -1.14 2.22; H20 6.18 -1.02 2.36; C21 4.47 0.24 2.22; H22 5.29 0.97 2.22; C23 3.46 0.73 3.26; H24 2.90 1.56 2.81; H25 4.08 1.20 4.05; C26 2.48 -0.19 4.00; H27 1.93 0.44 4.71; H28 3.05 -0.89 4.64; Pt(s) -0.43 -1.78 0.02; Pt(s) -1.87 0.68 0.21; Pt(s) 1.11 0.76 -0.05; Pt(s) 2.34 -1.76 0.30; Pt(s) 5.16 -1.75 0.19; Pt(s) 3.85 0.65 0.22"}, "notes_on_the_results": {"doubts": ["It has a ring that lies on the slab, and holds its Pt by only one carbon, so it's well on the way to splitting."]}, "run_times": ["a search for a fragment's poses with the learned potential PET-MAD (128 atoms): 979 s on 16 vCPUs (Intel Xeon).", "relaxations with a learned potential, and not DFT (128 atoms): 27 s on one shared H100.", "rev-vdW-DF2 relaxation of a slab, 6 runs (100 to 128 atoms): 124 to 939 s each on 16 vCPUs (AMD EPYC, Intel Xeon).", "rev-vdW-DF2 single point on a slab, with a search for lower electronic states, 3 runs (100 to 128 atoms): 143 to 1,096 s each on 16 vCPUs (AMD EPYC, Intel Xeon).", "r²SCAN+rVV10 single point on a slab, with a search for lower electronic states, 2 runs (100 to 128 atoms): 306 to 786 s each on 16 vCPUs (AMD EPYC, Intel Xeon).", "optB88-vdW single point on a slab, with a search for lower electronic states, 2 runs (100 to 128 atoms): 60 to 231 s each on 16 vCPUs (AMD EPYC, Intel Xeon).", "RPBE single point on a slab, with a search for lower electronic states, 2 runs (100 to 128 atoms): 66 to 179 s each on 16 vCPUs (AMD EPYC, Intel Xeon).", "rev-vdW-DF2 force constants of an adsorbate by finite differences in the DFT code, 5 runs (128 atoms): 953 to 3,213 s each on 16 vCPUs (AMD EPYC, Intel Xeon)."]}